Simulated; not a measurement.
{"formula": "La4RuIr", "space_group": "C2/c", "property": "optical response and colour of a metal", "method": {"name": "r²SCAN", "program": "dft", "known_error": "In our tests on 21 metals, its reflectance near 633 nm missed the measured one by 4 percentage points in the median, but by 19 to 28 in copper, TiN and AuAl₂, and in an earlier test by 38 in VN."}, "notes": ["The spectrum is that of independent particles, without local fields or spin–orbit coupling. The free electrons' damping isn't calculated, but taken as 0.1 eV. The transitions between bands are smeared by 0.1 eV, and their lifetimes, which would smooth peaks and dips, are left out.", "A reflectance is a flat surface's at normal incidence, and the colour is that of its mirror reflection in daylight. They and ε are means over polarisations. The film is free-standing and has that mean ε, and the sunlight is AM1.5G. The sphere is far smaller than the wavelength, and a value for a range is a mean over photon energy.", "r²SCAN misplaces the f levels of La, so the transitions from or to them are unreliable.", "The lowest plasmon is taken as the first energy at which ε₁ rises through zero with an ε₂ under 2, or under 5 if that zero is sharp. The strongest peak of energy loss can lie far higher. Over 8 eV ε₁ often grazes zero, so the plasmon can be many eV wide, and another zero could have counted. Its energy hasn't been tested against measurement."], "caution": "The crystal's structure or ground state is in some doubt; see the notes after the results.", "values": {"unscreened_plasma_energy_of_free_electrons_eV": 3.01, "least_unscreened_plasma_energy_over_polarisations_eV": 1.89, "polarisation_of_plasmon_and_onset": "in the direction in which the crystal conducts best", "lowest_plasmon_eV": 11.23, "interband_onset_eV": null, "reflectance_percent": {"450 nm": 46, "550 nm": 48, "633 nm": 49, "650 nm": 51}, "permittivity_at_633_nm": {"ε1": 0.1, "ε2": 15}, "interband_ε2": {"0.5 eV": 55, "0.75 eV": 45, "1 eV": 30, "1.25 eV": 26, "1.5 eV": 22, "2 eV": 15, "3 eV": 14, "5 eV": 7.2}, "colour_CIELAB": {"L*": 75, "a*": 1, "b*": 2, "C*": 2}, "sunlight_absorbed_by_an_opaque_piece_percent": 45, "daylight_through_a_10_nm_film_percent": 30, "width_of_hyperbolic_range_eV": 0.0, "absorption_of_a_small_sphere_in_water_um2_per_um3": {"400 to 700 nm": 17, "700 to 1350 nm": 5.9}, "mean_interband_ε2_from_800_to_2500_nm": 34}, "structure": {"cell": {"a": 8.614, "b": 15.465, "c": 7.082, "beta": 127.27}, "sites": [["La", "8f", 0.2334, 0.1978, 0.2338], ["La", "8f", 0.2468, 0.4505, 0.2513], ["Ru", "4e", 0, 0.0983, 0.25], ["Ir", "4e", 0, 0.5859, 0.25]], "relaxed_in": "r²SCAN", "starting_structure": "a calculated one from the Alexandria database"}, "ground_state": {"method": "r²SCAN", "program": "dft", "energy_above_hull_meV_per_atom": 28, "magnetic_order": "none"}, "notes_on_the_results": {"notes": ["The free electrons' plasma energy is 3.01 eV (3.7 at 3° from a, 3.2 nearly perpendicular to the ab plane and 1.9 along b). The plasmon is given for light polarised in the direction in which the crystal conducts best. That polarisation's ε₁ first rises through zero at 2.23 eV, but with an ε₂ of 13 that is too damped to count as a plasmon. The lowest zero that is sharp, or has little loss, is the plasmon at 11.23 eV.", "For light polarised in the direction in which the crystal conducts best, the ε₂ of the transitions between bands is already over 1 at 0.3 eV, the lowest energy that is looked at, so no onset is given. A clear window, in which it stays under 1 just above the plasmon, is looked for only where the plasmon lies under 5 eV.", "At 633 nm, by axis, ε is −1.9 + 13i perpendicular to the bc plane, −1.1 + 16i along c and 3.3 + 16i along b. Depending on the polarisation, the reflectance runs from 47 to 51%, a contrast of 4 points.", "The absorption of a small sphere of it in water has no strong, clear peak between 0.5 and 5 eV, but rises to 75 μm² per μm³ by 5 eV. The sphere's plasmon needs ε₁ near −3.5 and a small ε₂.", "From 0.97 eV to 3.49 eV, ε₁ is negative for one polarisation and positive for another, and that is the widest of several such stretches. But to count as hyperbolic it has to be larger in size than ε₂ in both, and no such range is 0.05 eV wide. Within that stretch it comes nearest at 1.32 eV, where ε is −11 + 27i nearly perpendicular to the ab plane and 7.5 + 22i along b.", "The remaining notes are on the crystal's structure and ground state.", "Another structure of this formula, one from Alexandria in space group Cmmm, lies 9 meV per atom below the crystal."]}, "run_times": {"this_property": ["r²SCAN single point with independent-particle optics (12 atoms, 160 k-points, 295 bands, k·p interpolation between the k-points): 2.4 min on 16 vCPUs (Intel Xeon)."]}}